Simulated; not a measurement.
{"formula": "FeCo3Al4", "space_group": "P4/mmm", "property": "pair of antisites", "of": {"defect": "Co and Fe on each other's sites", "charge": 0}, "method": {"name": "r²SCAN supercell, relaxed in a fixed cell", "program": "dft", "known_error": "It wasn't checked against measurement; in our tests larger cells changed it by up to 0.52 eV, and may change it by more where the two atoms aren't neighbours or leave their sites."}, "notes": ["Two nearby atoms of unlike elements, from among Al, Co and Fe, were exchanged in an antiferromagnetic supercell of 80 atoms that repeats every 8.8 Å, and all atoms were relaxed in the fixed cell.", "An element's sites are numbered in the order in which the structure lists them.", "The remaining notes are on the crystal's structure and ground state.", "r²SCAN puts the magnetic metals Cr, Fe and Co too low in energy beside many of their compounds, so one that has been made can seem unstable, most of all where that element is among its competing phases.", "r²SCAN can give a metal moments that are too large, or that the real one lacks, and can choose the wrong order."], "structure": {"cell": {"a": 2.796, "c": 11.934}, "sites": [["Fe", "1a", 0, 0, 0], ["Co", "1b", 0, 0, 0.5], ["Co", "2g", 0, 0, 0.2575], ["Al", "2h", 0.5, 0.5, 0.1355], ["Al", "2h", 0.5, 0.5, 0.3783]], "relaxed_in": "r²SCAN", "starting_structure": "a calculated one from the Alexandria database"}, "values": {"energy_to_exchange_two_nearby_atoms_eV": 0.24}, "ground_state": {"method": "r²SCAN", "program": "dft", "energy_above_hull_meV_per_atom": 9, "magnetic_order": "antiferromagnetic"}, "notes_on_the_results": {"notes": ["The cheapest pair is Co2–Fe (3.07 Å), whose exchange takes 0.24 eV.", "The mean distance to the atoms that were nearest to each site goes from 2.45 to 2.44 Å with Fe on Co2's site (8 Al) and from 2.63 to 2.62 Å with Co on Fe's site (4 Fe and 8 Al, which end at 2.53 to 2.80 Å).", "The exchanged atoms' moments: Fe −1.1 μB, against −2.1 on its own site; Co −0.9 μB, against −0.6 on its own site. Each is counted in a sphere whose size follows the atom's shortest bond, so part of a change can come from that. It has a net moment of 0.78 μB.", "A learned potential (PET-OMat) gave DFT its first guesses, and found no other low minimum by pushing the atoms around this pair, leaving aside any in which it goes back. Also relaxed: Co1–Fe (5.97 Å), 0.01 eV higher; Co1–Fe (6.59 Å), 0.01 eV higher. Further pairs were relaxed only with that potential, which puts Al1–Fe (2.55 Å), Al2–Fe (4.93 Å), Al1–Co2 (2.45 Å) and 3 more higher, though it can misrank them."]}, "run_times": {"this_property": ["The learned potential PET-OMat, relaxations of a supercell with an antisite pair (80 atoms, 9 defect positions): 30 s on 16 vCPUs (Intel Xeon).", "r²SCAN relaxation in a fixed cell, 4 runs (80 atoms, 3×3×3 k-mesh, spin-polarised, 4 steps): 53 s to 5.0 min each on 16 vCPUs (Intel Xeon), summing to 11 min.", "r²SCAN single point, 10 runs (spin-polarised): from 22 s (16 atoms, 750 k-points) to 17 min (80 atoms, 150 k-points) on 16 vCPUs (Intel Xeon), summing to 36 min.", "r²SCAN single point (16 atoms, 135 k-points, spin-polarised): 19 s on 4 vCPUs (Intel Xeon).", "Together these used 13 vCPU-hours.", "Its runs, timed or not, include those on the perfect crystal."]}}